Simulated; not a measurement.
{"material": "amorphous Si₇₈Mg₂₂ oxynitride with 44% N", "family": "silicate glasses and oxynitrides", "design": {"base": "Si", "second": "Mg", "second_percent": 22, "third": null, "third_percent": 0, "fourth": null, "fourth_percent": 0, "nitrogen": 44}, "nominal_atomic_percent": {"Mg": 8.95, "N": 26.11, "O": 33.23, "Si": 31.72}, "method": "The learned potential PET-MAD-S 1.6 cooled 6 melts of about 100 atoms (starting temperature 3800 to 4100 K) at 84 to 89 K/ps, with its pressure corrected to DFT's, to 45% of their starting temperature, and then to 300 K in a few ps. r²SCAN+rVV10 then relaxed each glass's atoms and volume at 0 K. Springs kept the hot anions from pairing. So fast a quench leaves more disorder than a real glass has, and the composition may really crystallise or unmix. VASP then calculated the cells in r²SCAN+rVV10 at one k-point, without spin. A cell counts as relaxed if no force is over 0.15 eV/Å. A learned potential proposes how the ions follow a strain or a field, and directions in which it slides are pinned. That can leave one cell's modulus a fifth too high. The moduli are Voigt's averages, an upper bound. Neighbours are counted within 1.32 times the cation's usual distance to its three nearest anions, and their means are over the cations. The mean bond length averages each kind of bond's median. The formation energy is from the elements' crystals and molecules, whose runs had their own cutoff and k-meshes, with no correction. The electrons' responses are plain r²SCAN's. The spectrum is of independent electrons on a finer mesh, with the empty bands raised by HSE06's shift. Tauc's line is fitted where α is 30,000 to 200,000 per cm, and no gap is given where it ends well below the cells' lowest transitions. The index is at 633 nm, from ε∞ in a finite field, with that spectrum's dispersion.", "check_against_measurements": {"summary": "Against measurements on dense films and bulk glasses of oxides and oxynitrides, this method's mean error, and its root-mean-square error in a change, were: density 1% low and 5% (45 cases); Young's modulus 18% low and 21% (29 cases); index 1% high and 3% (34 cases); dielectric constant κ 3% low and 37% (76 cases); Tauc gap 13% low and 23% (31 cases, and 1 with no value). Over amorphous materials of all sorts, they were 1% high and 2% for 50 bond lengths, and 1% high and 13% for 53 coordination numbers. No formation energy or thermal conductivity was compared.", "properties": {"density": {"bar": "met", "least_change_taken_as_resolved": "12%"}, "Young's modulus": {"bar": "missed, with an error in a change of 21% (23% among films), against a bar of 11% and 64% for predicting no change", "least_change_taken_as_resolved": "26%"}, "refractive index": {"bar": "missed, with an error in a change of 4.1% among films, against a bar of 3.5% and 19% for predicting no change", "least_change_taken_as_resolved": "7%"}, "dielectric constant κ": {"bar": "missed, with an error in a change of 37% (45% among films), against a bar of 15% and 90% for predicting no change", "least_change_taken_as_resolved": "45%"}, "Tauc gap": {"bar": "missed, with an error in a change of 23%, against a bar of 9% and 39% for predicting no change", "least_change_taken_as_resolved": "26%"}, "mean bond length": {"bar": "missed, with an error in a change of 2.7% among films, against a bar of 2% and 22% for predicting no change", "least_change_taken_as_resolved": "4%"}, "mean coordination number": {"bar": "missed, with an error in a change of 13% (15% among films), against a bar of 10% and 69% for predicting no change", "least_change_taken_as_resolved": "17%"}}}, "density_g_per_cm3": {"mean": 2.811, "standard_error": 0.04, "cells": 6}, "youngs_modulus_gpa": {"mean": 149.059, "standard_error": 6.693, "cells": 6}, "refractive_index": {"mean": 1.764, "standard_error": 0.012, "cells": 4}, "static_dielectric_constant": {"mean": 7.688, "standard_error": 0.265, "cells": 4}, "tauc_gap_ev": {"mean": 5.171, "standard_error": 0.093, "cells": 4}, "mean_coordination": {"mean": 4.132, "standard_error": 0.042, "cells": 6}, "mean_bond_length_angstrom": {"mean": 1.782, "standard_error": 0.007, "cells": 6}, "formation_energy_ev_per_atom": {"mean": -2.083, "standard_error": 0.013, "cells": 6}, "reuss_lower_bound_on_youngs_modulus_gpa": 142.15, "neighbours": {"Mg": {"N": {"number": 1.774, "median_distance_angstrom": 2.115}, "O": {"number": 2.83, "median_distance_angstrom": 2.06}}, "N": {"Mg": {"number": 0.603, "median_distance_angstrom": 2.115}, "Si": {"number": 2.59, "median_distance_angstrom": 1.721}}, "O": {"Mg": {"number": 0.754, "median_distance_angstrom": 2.06}, "Si": {"number": 1.789, "median_distance_angstrom": 1.645}}, "Si": {"N": {"number": 2.126, "median_distance_angstrom": 1.721}, "O": {"number": 1.874, "median_distance_angstrom": 1.645}}}, "spectrum": {"note": "Near and below the gap it includes the defect states that so fast a quench leaves.", "photon_energy_ev": [4.2, 4.7, 5.2, 5.7, 6.2, 6.7, 7.2, 7.7, 8.2], "epsilon_2": [0.002, 0.009, 0.05, 0.124, 0.335, 0.589, 0.958, 1.365, 1.818]}, "notes_on_the_results": {"remarks": ["HSE06's highest filled and lowest empty levels at Γ, which may be a defect's, lie 4.02, 4.19, 4.36, 4.55 eV apart in the cells. It puts the six levels on each side of the gap 0.95 eV further apart, on average, than r²SCAN does.", "Tauc's line is fitted to the cells' mean r²SCAN spectrum of independent electrons, raised by that much, where α is 30,000 to 200,000 cm⁻¹. α first reaches 10,000 cm⁻¹ at 5.50 eV and 100,000 cm⁻¹ at 6.75 eV.", "The cells' own indices are 1.784, 1.753, 1.786, 1.735, and those cells' mean density is 2.809 g/cm³."]}, "run_times": ["melt and quench on the learned potential PET-MAD-S 1.6 (with VASP's single points, to correct its pressure), 6 runs (98 to 101 atoms): 5,569 to 7,616 s each on 4 vCPUs (AMD EPYC).", "r²SCAN+rVV10 relaxation in VASP, 6 runs (98 to 101 atoms): 191 to 432 s each on 16 vCPUs (AMD EPYC, Intel Xeon).", "r²SCAN response to a field in VASP, 4 runs (98 to 101 atoms): 407 to 1,192 s each on 16 vCPUs (AMD EPYC, Intel Xeon).", "r²SCAN+rVV10 force constants in VASP, 4 runs (98 to 101 atoms): 430 to 804 s each on 16 vCPUs (AMD EPYC, Intel Xeon).", "r²SCAN+rVV10 elastic constants in VASP, 6 runs (98 to 101 atoms): 643 to 4,862 s each on 16 vCPUs (AMD EPYC, Intel Xeon).", "HSE06 levels in VASP, 4 runs (98 to 101 atoms): 82 to 197 s each on 16 vCPUs (AMD EPYC).", "r²SCAN optical spectrum in VASP, 4 runs (98 to 101 atoms): 318 to 727 s each on 16 vCPUs (AMD EPYC)."]}